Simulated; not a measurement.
{"formula": "In2Cr2TiS6", "space_group": "C2/m", "property": "magnetic ordering temperature, exchange couplings and magnons", "method": {"name": "r²SCAN fit to collinear orders' energies, with a classical Monte Carlo", "program": "The DFT code and UppASD 6.0.2", "known_error": "On insulators in our tests, it came within a quarter of the measured ordering temperature for 8 of 17, and was mostly too high."}, "notes": ["These values belong to the calculated collinear order, which may well not be the real one, and another order would have others.", "The couplings are from the energies of collinear orders, with the relaxed crystal held. 15 runs were made, in cells of up to 22 atoms. The k-meshes have 40 to 80 points. The order's distortion, which is averaged out of the structure, is left out of these runs too. It lowers the calculated order, so the model can understate that order's stability and its ordering temperature.", "The Curie–Weiss temperature is much rougher than an ordering temperature, and can have the wrong sign where couplings compete.", "A coupling's neighbours are the number of such pairs that an atom of its first site has, on average.", "With the same couplings, quantum spins S would have mean-field and Curie–Weiss temperatures (S + 1)/S times as large as these classical ones.", "For Cr, Mn, Fe and Ni, r²SCAN's couplings are about 1.2 to 2.2 times too strong (judging by Alaei et al., arXiv:2504.15764). Classical spins order too low, which partly hides that in the temperature.", "The remaining notes are on the crystal's structure and ground state.", "r²SCAN can choose the wrong magnetic order, or give one to a crystal that really has none."], "caution": "Some of these results are doubtful; see the notes after them.", "structure": {"cell": {"a": 6.035, "b": 10.507, "c": 7.619, "beta": 105.29}, "sites": [["In", "4g", 0, 0.1633, 0], ["Cr", "4h", 0, 0.3316, 0.5], ["Ti", "2c", 0, 0, 0.5], ["S", "4i", 0.2766, 0, 0.3168], ["S", "8j", 0.2289, 0.1674, 0.6846]], "relaxed_in": "r²SCAN", "starting_structure": "a calculated one from the Alexandria database"}, "values": {"neel_temperature_K": null, "mean_field_temperature_K": null, "curie_weiss_temperature_K": 56, "model_keeps_the_order": null, "magnon_bandwidth_meV": null, "mean_spins_with_what_they_induce_μB": {"Cr": 3.0}, "chief_couplings": [{"pair": "Cr–Cr", "distance_Å": 3.47, "neighbours": 2, "spins": "half opposed", "J_meV": 3.8}, {"pair": "Cr–Cr", "distance_Å": 3.54, "neighbours": 1, "spins": "parallel", "J_meV": 11.2}, {"pair": "Cr–Cr", "distance_Å": 6.97, "neighbours": 1, "spins": "opposed", "J_meV": -4.3}]}, "ground_state": {"method": "r²SCAN", "program": "dft", "energy_above_hull_meV_per_atom": 58, "magnetic_order": "antiferromagnetic", "kind_of_order_is_decided_in_this_method": false}, "notes_on_the_results": {"notes": ["They are fitted to E = −Σ J e·e over pairs of unit vectors, so a positive J favours parallel spins. There are 6 couplings, out to 7.6 Å, which take in those of longer bonds. Of the couplings, 3 are too small to tell from none, and taken as none. The fit has no separate term for one bond within that reach, at 7.00 Å, so its coupling is either missing or taken in by others. The fit misses the energies by 0.94 meV per spin, where those energies span 16 meV per spin. So large a misfit could hide weak couplings that matter, so the results are rough.", "All of one atom's couplings add up to: Cr +15.5 meV. In such a sum each counts as positive where it favours this order. In the model, parallel spins lie 0.48 meV per spin above this order, with the structure held.", "Cooled in UppASD, the model ends in a spiral or canted state, 1.1 meV per spin below this order. That gain is 12.4% of the cooled state's energy. In that state the Cr–Cr pairs at 3.47 Å that are opposed in this order have a mean cosine of +0.55, and the Cr–Cr pairs at 3.47 Å that are parallel in this order have a mean cosine of +0.55. The gain is under twice what the fit misses its own energies by, so it doesn't show which state is really lower.", "In a classical Monte Carlo (UppASD) the cooled state orders at 14 K, against 68 K in mean field. Since that state isn't the collinear order that was calculated, neither of its temperatures is given as a value. In one direction its order has next to no stiffness, since its layers or chains are hardly coupled or since couplings cancel, and a lone layer or chain of such spins never quite orders. So the Monte Carlo's figure is only an estimate: the temperature at which the order spreads across the finite sample that was simulated, or across one of its layers. Whether and where the real crystal orders would depend on its anisotropy and on quantum fluctuations, which are left out.", "The remaining notes are on the crystal's structure and ground state.", "In its magnetic order, a distortion strains the crystal by up to 0.2% and shifts atoms by up to 0.01 Å, which is averaged out in the structure that is given.", "Without a U, the gap in r²SCAN of a compound with moments on an open d shell can be several times too narrow."]}, "run_times": {"this_property": ["r²SCAN single point, 13 runs (22 atoms, spin-polarised): from 12 s (45 k-points) to 31 s (60 k-points) on 16 vCPUs (AMD EPYC), summing to 3.8 min.", "r²SCAN single point, 2 runs (11 atoms, 80 k-points, spin-polarised): 19 to 26 s each on 4 vCPUs (AMD EPYC).", "UppASD, classical Heisenberg Monte Carlo temperature scan with the model's ground state (4 spins and 8 couplings per cell, supercells of some thousands of spins): 25 s on 16 vCPUs (Intel Xeon).", "Together these used 70 vCPU-minutes."]}}